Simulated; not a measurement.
{"what": "the Ge 2p and O 1s XPS lines at a defect", "defect": "a dangling bond on Ge, backed by two Ge and one O", "place": "0.8 Å into the Ge from interface 1, Ge(001) under GeO₂", "stack": "GeO₂ on Ge(001)", "series": ["XPS lines: the dangling bonds of one stack, in a stack of GeO₂ on Ge(001)"], "model": "The clean cell has 193 atoms and is 11.4 × 11.4 Å in the plane. It repeats 18 Å of Ge and 11 Å of amorphous GeO₂, with no vacuum. In the plane the Ge has r²SCAN's lattice constant (a = 5.677 Å). The film is one small, fully bonded network of about 3.6 g/cm³, which stands in for the glass. The channel's atoms with one, two and three bonds to O number 4, 4 and 0 at interface 1, and 1, 4 and 3 at interface 2. The cell is one of 48 networks that were annealed by switching bonds under a model of springs, with six H atoms on chosen sorts of site. The learned potential PET-MAD relaxed the lowest, and r²SCAN chose among eight for a low energy, a clean gap, a small field in the channel and a usual density. The cell was aged until 47 anneals and pushes with PET-MAD proposed nothing that r²SCAN put 0.01 eV lower. r²SCAN then relaxed its atoms and its period. A real interface has many local structures, and this is only one.", "method": "XPS binding energies by ΔSCF in VASP 6.6.1, with plane waves to 420 eV and PAW potentials, in the screened hybrid HSE06, the meta-GGA r²SCAN and the GGA PBEsol, each self-consistent. A binding energy is the total energy with one core electron taken from one atom, less the ground state's, with the atoms held. The valence electrons relax about the hole. The hole is spherical and has no spin, and the other core electrons are frozen, so there are no multiplets, spin–orbit splittings, satellites or widths. The structures were relaxed beforehand in our DFT code's HSE06. The runs have the one k-point (¼, ¼, ¼). The electron leaves the cell, and the hole's periodic images are removed by this study's own solution of Komsa and Pasquarello's model, with the layers' calculated optical permittivities. That leaves a lone hole at its nearest interface, with the thick layer on each side going on for ever, and with any layer of under 8.5 Å between them as it is. No layer has free carriers. The defect has the lowest form that a search found near its site, from starts that were built by rule or proposed by learned potentials. It's named as it was built, and its bonds show what it became. Only a few of the added and near atoms have a hole. Most near ones were picked for a bond to an added atom or for the largest change of their potential in our DFT code, so they aren't typical. Each charge has the spin that a search for lower electronic states found in our DFT code, and keeps it with the hole. Of the charges that stayed at the defect, those given are up to three that HSE06 has lowest as the Fermi level crosses the gap of Ge, with the one at its top, and the neutral one of a bare O vacancy. None under −4 was tried, and those over +4 only for some impurities and added protons. The defect's own images are removed by that model too, with static permittivities, and its cell is lined up with the clean stack at the far atoms. The PAW files are Ge_d_GW, H and O. VASP's warning from BRMIX comes once, as a charged cell's run starts from neutral atoms' densities, and is harmless there. Where mixing didn't settle, a run went on by direct minimisation, and any error from FEXCP is that first try's.", "known_errors": "Against measurements, this study's HSE06 values (r²SCAN's at metals) were off on average by 0.32 eV (28.4%) in 55 shifts of atoms at interfaces or defects (with the right sign in 50 of the 51 of 0.3 eV or more), 0.33 eV (12.1%) in 16 shifts between layers (with the right sign in 16 of the 16 of 0.3 eV or more) and 0.42 eV (42% of a typical shift of 1 eV) in 38 lines counted from another element's or from a metal's Fermi level. Our marks are 25% with nine right signs in ten for each of the first two groups, and 0.5 eV for the third. By those, the first misses. Without GeO₂'s values, whose miss led us to change Ge's PAW file, the first group was 0.29 eV (26.6%) off, and the first misses. 49 more measured values have no calculated one. A measured peak's assignment to a bonding is itself often inferred, and some were measured on another shell, as Ga's and Ge's 3d. Of the shifts in the first two groups, Ge's 5 were 0.70 eV (39%) off, too small; O's 12 were 0.50 eV (32.1%) off. As a test of the frozen core, HSE06's shifts between gas molecules were set against all-electron ΔSCF in PySCF: Ge 2p was, on average over 4 shifts, 0.04 eV (1%) too large; O 1s was, on average over 15 shifts, 0.02 eV (1%) off. In r²SCAN, a cell of twice the area moved six shifts in three clean stacks by up to 0.04 eV (4% of a shift of 1 eV), and a 4 × 4 mesh of k-points by up to 0.01. A shift between two layers includes this model's interface dipole. Its error can only be judged from the band offsets, which have the functional's own error too. In our DFT code's HSE06 its barrier for holes from Ge into amorphous GeO₂, as a mean over its interfaces, is 0.64 eV (16%) under the median of 3 laboratories' measurements, which span 0.9 eV. Over this study's defects the size checks average 0.02, 0.03 and 0.07 eV at charges 0, ±1 and ±2 (about 9, 3 and 6% of the initial-state changes), though far-reaching forms have none. At ±3 and ±4, where few have one, the correction for the defect's images averages 0.4 eV (25%). No higher charge has one, so those are the least sure. ", "notes": ["An unpaired electron splits the lines of the atoms that it lies on, and the values are of the mean.", "A hole and its periodic images can pull an empty level under the filled ones, and the lowest state then has electrons in that level, which sudden photoemission need not put there. Where that happened or was likely, or the run didn't settle, the value is instead that of the state which direct minimisation reaches from the ground state's orbitals, with no empty bands, of which VASP warns. That is so in HSE06 and r²SCAN for Ge125 in the clean stack, and in PBEsol for Ge124 in the clean stack and O166 in the clean stack.", "No value is given where the hole pulls an empty level under the filled ones, and draws electrons into it, which sudden photoemission need not do. That is so in PBEsol for Ge125 in the clean stack and O165 in charge 0, and in r²SCAN and PBEsol for Ge91 in charge 0.", "No value is given where it wasn't run, as r²SCAN's hole had drawn electrons into an empty level. That is so in HSE06 for Ge91 in charge 0."], "conventions": "A shift is positive where the binding energy is higher, and counts from a layer's mean line in the clean stack: Ge 2p from that of the Ge and O 1s from that of the amorphous GeO₂. A mean line is that of the layer's regular inner atoms, with their mean initial state and the mean screening of up to three of them. A shift's initial-state part is that of the core's Kohn–Sham level in the ground state, and its final-state part is the rest, which comes from how the hole is screened. Each binding energy is calculated as a difference from the same line in a gas, and put on an absolute scale by the measured O 1s at 539.9 eV in H₂O (as given in Huang, J. Chem. Theory Comput., 20, 7990, 2024). A shift uses no measured value. The valence edge of Ge is its bulk's, at the layer's middle in the clean stack, in each functional's own bands, and a crystal's includes spin–orbit coupling. Its distance from this cell's last filled level is our DFT code's, with r²SCAN's for PBEsol. A measurement from the Fermi level is higher by that level's height over the edge. An IAO charge is an atom's charge in our DFT code's intrinsic atomic orbitals, in HSE06, without the hole. Atoms keep their numbers in the clean stack. A depth counts from the plane that divides two layers, which an interface's own atoms can lie on either side of. Both interfaces are Ge(001) under GeO₂. Added atoms follow the last. A change is an atom's binding energy with the defect, less its own in the clean stack. Places in Å count from the defect's centre, with z across the layers. A size check is what a cell of twice the area, relaxed again, would add to a line's initial-state part, going by the potential at that atom in our DFT code's HSE06. The values don't include it.", "mean_lines_of_the_clean_stack": [{"line": "Ge 2p", "layer": "Ge", "inner_atoms": 65, "of_which_a_hole_counts_in_the_mean": 1, "shift_eV": "the zero", "Ge 2p binding energy from the valence edge of Ge, less that of gaseous GeH₄ from the vacuum, eV": {"HSE06": -7.53, "r²SCAN": -7.45, "PBEsol": -7.22}, "standard_deviation_of_their_initial_state_shifts_in_PBEsol_eV": 0.04, "slope_of_the_layer's_initial_state_shifts_along_z_in_PBEsol_eV_per_nm": -0.03, "part of the line that is screening by the other layers, in the continuum model, eV": 0.02}, {"line": "Ge 2p", "layer": "amorphous GeO₂", "inner_atoms": 11, "of_which_a_hole_counts_in_the_mean": 3, "shift_eV": {"HSE06": 2.38, "r²SCAN": 2.33, "PBEsol": 2.14}, "Ge 2p binding energy from the valence edge of Ge, less that of gaseous GeH₄ from the vacuum, eV": {"HSE06": -5.15, "r²SCAN": -5.12, "PBEsol": -5.09}, "standard_deviation_of_their_initial_state_shifts_in_PBEsol_eV": 0.16, "slope_of_the_layer's_initial_state_shifts_along_z_in_PBEsol_eV_per_nm": -0.06, "part of the line that is screening by the other layers, in the continuum model, eV": -0.22}, {"line": "O 1s", "layer": "amorphous GeO₂", "inner_atoms": 24, "of_which_a_hole_counts_in_the_mean": 3, "shift_eV": "the zero", "O 1s binding energy from the valence edge of Ge, eV": {"HSE06": 531.34, "r²SCAN": 531.52, "PBEsol": 531.73}, "standard_deviation_of_their_initial_state_shifts_in_PBEsol_eV": 0.15, "slope_of_the_layer's_initial_state_shifts_along_z_in_PBEsol_eV_per_nm": -0.06, "part of the line that is screening by the other layers, in the continuum model, eV": -0.24}], "the_same_atoms_in_the_clean_stack": [{"atom": "Ge91", "place": "0.9 Å into the Ge from interface 1", "bonds_angstrom": {"H99": 1.51, "O165": 1.763, "Ge81": 2.432, "Ge88": 2.454}, "iao_charge": 0.62, "Ge 2p shift, eV": {"HSE06": 0.37, "r²SCAN": 0.38, "PBEsol": 0.31}, "parts_of_PBEsol's_shift_eV": {"initial_state": -0.18, "final_state": 0.49}}, {"atom": "O165", "place": "0.5 Å into the Ge from interface 1", "bonds_angstrom": {"Ge94": 1.751, "Ge91": 1.763}, "bond_angles_degrees": [149], "iao_charge": -0.82, "O 1s shift, eV": {"HSE06": -1.39, "r²SCAN": -1.33, "PBEsol": -1.27}, "parts_of_PBEsol's_shift_eV": {"initial_state": -0.3, "final_state": -0.97}}], "with_the_defect": [{"charge": "0", "net_spin_moment_mu_B": 1, "hirshfeld_spins_in_dft's_HSE06": {"Ge81": 0.1, "Ge91": 0.44}, "Fermi levels at which our DFT code's HSE06 has it lowest of the charges that stayed at the defect, in eV over the valence edge of Ge where that layer comes nearest, in a gap of 0.67 eV": [0.0, 0.25], "place": "0.8 Å into the Ge from interface 1", "atoms_with_a_hole": [{"atom": "Ge91", "which": "0.0 Å from the defect's centre", "place": "0.8 Å into the Ge from interface 1", "bonds_angstrom": {"O165": 1.769, "Ge81": 2.487, "Ge88": 2.487}, "bond_angles_degrees": [102, 103, 107], "iao_charge": 0.56, "size_check_eV": -0.01}, {"atom": "O165", "which": "1.8 Å from the defect's centre", "place": "0.5 Å into the Ge from interface 1", "bonds_angstrom": {"Ge94": 1.76, "Ge91": 1.769}, "bond_angles_degrees": [154], "iao_charge": -0.81, "O 1s shift, eV": {"HSE06": -1.46, "r²SCAN": -1.41}, "change_eV": {"HSE06": -0.07, "r²SCAN": -0.08}, "size_check_eV": -0.01}], "near_atoms_angstrom": {"Ge91": [0.0, 0.0, 0.0], "O165": [-1.25, -1.21, 0.31], "Ge81": [1.62, -1.21, -1.45], "Ge88": [-1.19, 1.62, -1.46], "O156": [-0.71, 1.95, 2.33], "O145": [2.04, 1.89, 1.49], "Ge94": [-2.4, -2.45, -0.18], "Ge126": [0.94, 2.45, 2.74], "O187": [-1.74, -1.37, 3.22], "Ge73": [0.21, -2.65, -2.87], "O148": [1.08, -1.66, 3.37], "Ge80": [-2.69, 0.25, -2.84], "Ge90": [3.34, -2.33, -0.09], "Ge76": [2.95, 0.25, -2.89], "O158": [2.57, -2.95, 1.39], "Ge92": [2.91, 2.97, 0.28], "Ge75": [0.22, 3.04, -2.87]}, "PBEsol's initial-state changes of the near atoms' lines, with no hole, eV": {"Ge91 2p": -0.02, "O165 1s": 0.11, "Ge81 2p": 0.01, "Ge88 2p": -0.07, "O156 1s": 0.11, "O145 1s": 0.11, "Ge94 2p": 0.05, "Ge126 2p": 0.07, "O187 1s": 0.03, "Ge73 2p": 0.01, "O148 1s": 0.07, "Ge80 2p": -0.01, "Ge90 2p": -0.02, "Ge76 2p": -0.01, "O158 1s": 0.0, "Ge92 2p": 0.02, "Ge75 2p": -0.02}}, {"charge": "−1", "net_spin_moment_mu_B": 0, "Fermi levels at which our DFT code's HSE06 has it lowest of the charges that stayed at the defect, in eV over the valence edge of Ge where that layer comes nearest, in a gap of 0.67 eV": [0.25, 0.67], "place": "0.3 Å into the Ge from interface 1", "atoms_with_a_hole": [{"atom": "Ge91", "which": "0.0 Å from the defect's centre", "place": "0.3 Å into the Ge from interface 1", "bonds_angstrom": {"O165": 1.805, "Ge81": 2.592, "Ge88": 2.62}, "bond_angles_degrees": [90, 90, 96], "iao_charge": 0.42, "Ge 2p shift, eV": {"HSE06": -0.68, "r²SCAN": -0.65, "PBEsol": -0.54}, "parts_of_PBEsol's_shift_eV": {"initial_state": -0.97, "final_state": 0.43}, "change_eV": {"HSE06": -1.04, "r²SCAN": -1.03, "PBEsol": -0.85}, "parts_of_PBEsol's_change_eV": {"initial_state": -0.79, "final_state": -0.06}, "size_check_eV": 0.02}, {"atom": "O165", "which": "1.8 Å from the defect's centre", "place": "0.5 Å into the Ge from interface 1", "bonds_angstrom": {"Ge94": 1.735, "Ge91": 1.805}, "bond_angles_degrees": [167], "iao_charge": -0.83, "O 1s shift, eV": {"HSE06": -2.19, "r²SCAN": -2.09, "PBEsol": -1.92}, "parts_of_PBEsol's_shift_eV": {"initial_state": -0.81, "final_state": -1.11}, "change_eV": {"HSE06": -0.8, "r²SCAN": -0.76, "PBEsol": -0.65}, "parts_of_PBEsol's_change_eV": {"initial_state": -0.51, "final_state": -0.14}, "size_check_eV": 0.01}], "near_atoms_angstrom": {"Ge91": [0.0, 0.0, 0.0], "O165": [-1.38, -1.15, -0.23], "Ge81": [1.51, -1.03, -1.83], "Ge88": [-1.06, 1.6, -1.78], "O156": [-0.73, 2.18, 1.92], "O145": [2.04, 2.1, 1.06], "O187": [-1.7, -1.34, 2.71], "Ge94": [-2.46, -2.42, -0.69], "O148": [1.13, -1.58, 3.0], "Ge126": [0.93, 2.64, 2.3], "O158": [2.55, -2.84, 0.91], "Ge90": [3.29, -2.22, -0.59], "Ge117": [-0.38, -1.45, 3.84], "Ge73": [0.24, -2.55, -3.32], "Ge80": [-2.64, 0.35, -3.24], "Ge92": [2.9, 3.09, -0.22], "Ge96": [-2.18, 3.61, -0.94]}, "PBEsol's initial-state changes of the near atoms' lines, with no hole, eV": {"Ge91 2p": -0.79, "O165 1s": -0.51, "Ge81 2p": -0.49, "Ge88 2p": -0.53, "O156 1s": -0.13, "O145 1s": -0.13, "O187 1s": -0.06, "Ge94 2p": -0.28, "O148 1s": -0.12, "Ge126 2p": -0.12, "O158 1s": -0.2, "Ge90 2p": -0.29, "Ge117 2p": -0.09, "Ge73 2p": -0.27, "Ge80 2p": -0.28, "Ge92 2p": -0.16, "Ge96 2p": -0.29}}], "agreement_of_the_functionals_on_the_changes": {"margin": 0.1, "all methods": {"on_each_atom's_sign": {"agree": 2, "disagree": 0, "too_close_to_tell": 1}, "on_each_pair's_order": {"agree": 3, "disagree": 0}}, "r²SCAN against HSE06": {"on_each_atom's_sign": {"agree": 2, "disagree": 0, "too_close_to_tell": 1}, "on_each_pair's_order": {"agree": 3, "disagree": 0}, "mean_difference": 0.0133, "mean_absolute_difference_as_percent_of_the_mean_size": 3.1, "mean_absolute_difference_in_changes_between_atoms_as_percent_of_their_mean_size": 5.2}, "PBEsol against HSE06": {"on_each_atom's_sign": {"agree": 2, "disagree": 0}, "on_each_pair's_order": {"agree": 1, "disagree": 0}, "mean_difference": 0.17, "mean_absolute_difference_as_percent_of_the_mean_size": 18.5, "mean_absolute_difference_in_changes_between_atoms_as_percent_of_their_mean_size": 16.7}}, "median minutes for one hole on 32 CPUs, with each functional starting from the last one's orbitals": {"PBEsol": 7.4, "r²SCAN": 11.7, "HSE06": 71.7}, "run_times": ["single points of the ground state in VASP, in PBEsol, then r²SCAN, then HSE06, 3 runs (192 to 193 atoms): 5,997 to 8,350 s each on 32 vCPUs (AMD EPYC).", "single points with a core hole in VASP, in PBEsol, then r²SCAN, then HSE06, 12 runs (192 to 193 atoms): 3,276 to 19,117 s each on 32 vCPUs (AMD EPYC, Intel Xeon).", "single points in VASP, with no result as it passed its time limit: 43,204 s on 32 vCPUs (AMD EPYC).", "single points with a core hole and no empty bands in VASP, from PBEsol's ground state, in PBEsol, then r²SCAN, then HSE06, 2 runs (193 atoms): 17,667 to 20,409 s each on 32 vCPUs (AMD EPYC).", "single points with a core hole and no empty bands in VASP, from PBEsol's ground state, in PBEsol, 2 runs (193 atoms): 688 to 823 s each on 32 vCPUs (AMD EPYC).", "single points with a core hole in VASP, in PBEsol, then r²SCAN (192 atoms): 1,292 s on 32 vCPUs (AMD EPYC)."]}